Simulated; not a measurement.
{"formula": "Sr3Co2O6", "space_group": "C2/c", "property": "electronic permittivity and Born charges", "method": {"name": "HSE06 perturbation theory, with the ions held, on the structure from r²SCAN+U (U = 2.3 eV on Co), in its magnetic order and averaged over that order's domains", "program": "dft", "known_error": "In our tests of HSE06 on 15 magnetic insulators, beside four in which it gave no value or didn't finish, the electronic permittivity was typically 6% from the measured one, and no crystal's mean error was much over 10%, except in two compounds of Eu, whose values were 20 and 51% too high."}, "notes": ["The indices and the reflectance, at normal incidence, hold well below the gap and above the vibrations, and the polarisability is by Clausius and Mossotti's relation. A single permittivity is a mean over directions, and the single index and the reflectance follow from the mean electronic permittivity. The principal indices are listed lowest first, and the birefringence is their spread.", "Tensors have x along a and y in the plane of a and b, and a Born tensor is that of the atom at its site's listed position, with a row for each direction of the field. An element's sites are numbered in the structure's order.", "The structure's stability wasn't tested in HSE06.", "The remaining notes are on the crystal's structure and ground state.", "In our tests on oxides, the gap in r²SCAN with a U missed measured ones by 0.5 eV on average, and was about as often too wide as too narrow.", "r²SCAN+U can choose the wrong magnetic order, or give one to a crystal that really has none.", "With a U, an order of the d orbitals can distort a crystal far more than it really does."], "values": {"electronic_permittivity": 4.59, "refractive_index": 2.14, "principal_refractive_indices": [2.012, 2.034, 2.365], "birefringence": 0.353, "reflectance_below_the_gap": 0.132, "electronic_polarisability_Å3_per_formula_unit": 18.1, "electronic_permittivity_tensor": [[4.96, 0, 0.72], [0, 4.05, 0], [0.72, 0, 4.77]], "born_charges_e": [{"site": "Sr1", "mean": 2.65, "tensor": [[2.82, 0, -0.27], [0, 2.65, 0], [-0.56, 0, 2.48]]}, {"site": "Sr2", "mean": 2.66, "tensor": [[2.31, 0, -0.26], [0.16, 2.92, 0.29], [-0.14, 0.17, 2.75]]}, {"site": "Co1", "mean": 1.75, "tensor": [[2.12, -0.01, 0.46], [0.06, 1.4, -0.06], [0.76, -0.07, 1.71]]}, {"site": "Co2", "mean": 3.19, "tensor": [[4.02, 0, 1.63], [0, 1.82, 0], [1.5, 0, 3.74]]}, {"site": "O1", "mean": -2.14, "tensor": [[-2.38, 0.31, -0.18], [0.26, -1.71, -0.41], [-0.36, -0.36, -2.33]]}, {"site": "O2", "mean": -2.16, "tensor": [[-2.07, -0.24, -0.36], [-0.16, -2.48, 0.04], [-0.4, -0.07, -1.94]]}, {"site": "O3", "mean": -2.15, "tensor": [[-2.34, -0.09, -0.11], [-0.18, -1.67, 0.37], [0.06, 0.29, -2.44]]}]}, "structure": {"cell": {"a": 9.001, "b": 9.531, "c": 6.512, "beta": 95.2}, "sites": [["Sr", "4e", 0, 0.1171, 0.25], ["Sr", "8f", 0.1872, 0.4331, 0.3802], ["Co", "4c", 0.25, 0.25, 0], ["Co", "4e", 0, 0.7448, 0.25], ["O", "8f", 0.0609, 0.3431, 0.0254], ["O", "8f", 0.1255, 0.0937, 0.9061], ["O", "8f", 0.2225, 0.3124, 0.7173]], "relaxed_in": "r²SCAN+U (U = 2.3 eV on Co)", "starting_structure": "a calculated one from the Materials Project"}, "ground_state": {"method": "r²SCAN+U", "program": "dft", "energy_above_hull_meV_per_atom": 0, "magnetic_order": "antiferromagnetic", "kind_of_order_is_decided_in_this_method": false}, "notes_on_the_results": {"notes": ["The remaining notes are on the crystal's structure and ground state.", "The crystal's relaxation began in space group R-3c with 22 atoms in the primitive cell, and didn't keep that symmetry."]}, "run_times": {"this_property": ["HSE06 single point (44 atoms, 8 k-points, spin-polarised): 35 min on 16 vCPUs (AMD EPYC).", "HSE06 DFPT permittivity and Born charges with their ground state (44 atoms, 8 k-points, spin-polarised): 2.5 h on 32 vCPUs (AMD EPYC).", "Together these used 91 vCPU-hours."]}}